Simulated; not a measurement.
{"formula": "Cu3I2Cl", "space_group": "Imm2", "property": "effective masses", "method": {"name": "r²SCAN+rVV10 without spin–orbit coupling or phonons, as the bare bands' conductivity masses, averaged over each edge's carriers at 300 K", "program": "The DFT code and BoltzTraP2 26.3.1"}, "notes": ["A carrier's mass is the harmonic mean over directions.", "The distance to the next band is the least at one k-point, among the states within 0.1 eV of the edge.", "Spin–orbit coupling on its heavy atoms can change the masses markedly.", "The remaining notes are on the crystal's structure and ground state.", "r²SCAN binds monovalent Cu in halides too weakly against divalent Cu and the metal, by 0.3 to 0.5 eV for each Cu atom in our tests against measurement. So it makes the real CuCl, CuBr and CuI unstable, and halides with less Cu too stable.", "r²SCAN+rVV10 puts Cu's and Ag's filled d levels too high, so such a compound's gap is typically 1 to 2 eV too narrow, and can close."], "caution": "Some of these results are doubtful; see the notes after them.", "values": {"electron_mass_mₑ": 0.22, "electron_masses_by_direction_mₑ": {"along c": 0.21, "along b": 0.22, "along a": 0.23}, "electron_density_of_states_mass_mₑ": 0.21, "effective_density_of_conduction_states_at_300_K_per_cm3": 2.5e+18, "conduction_bottom_at": "Γ", "distance_to_the_next_conduction_band_eV": 2.22, "hole_mass_mₑ": 0.99, "hole_masses_by_direction_mₑ": {"along a": 0.54, "along c": 1.2, "along b": 2.9}, "hole_density_of_states_mass_mₑ": 1.4, "effective_density_of_valence_states_at_300_K_per_cm3": 4.2e+19, "valence_top_at": "Γ", "distance_to_the_next_valence_band_eV": 0.01}, "structure": {"cell": {"a": 4.114, "b": 12.319, "c": 5.669}, "sites": [["Cu", "2a", 0, 0, 0], ["Cu", "4d", 0, 0.3446, 0.0612], ["I", "4d", 0, 0.1629, 0.2879], ["Cl", "2b", 0, 0.5, 0.2934]], "relaxed_in": "r²SCAN+rVV10", "starting_structure": "a calculated one from the Alexandria database"}, "ground_state": {"method": "r²SCAN+rVV10", "program": "dft", "energy_above_hull_meV_per_atom": 52, "magnetic_order": "none"}, "notes_on_the_results": {"notes": ["The gap of these bands, 1.34 eV, is well under HSE06's with spin–orbit coupling, 2.34, so a light band's mass is probably too light."], "on_the_method": {"known_error": "These bands' gap is far from HSE06's, which our tests don't cover, and a light band's mass can then be off by a factor of two or more."}}, "run_times": {"this_property": ["r²SCAN+rVV10 single point with band energies, 2 runs (6 atoms, 64 k-points): 11 s (bands at 69 k-points) and 16 s (bands at 77 k-points) on 4 vCPUs (Intel Xeon).", "r²SCAN+rVV10 single point with band energies, 4 runs (6 atoms, 64 k-points): from 10 s to 22 s (both of those: bands at 320 k-points) on 16 vCPUs (Intel Xeon), summing to 61 s.", "BoltzTraP2, band interpolation and Boltzmann transport (6 atoms, 4 bands, 615 irreducible k-points): 26 s on 4 vCPUs (AMD EPYC).", "Together these used 20 vCPU-minutes."]}}